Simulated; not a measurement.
{"formula": "NaLiHg2F6", "space_group": "R-3", "property": "band gap", "method": {"name": "HSE06, without phonons or spin–orbit coupling, but for the values that name the coupling", "program": "dft", "known_error": "In our tests on 150 semiconductors to which it gave 1 to 4 eV, HSE06 missed the measured gap by 0.3 eV on average, and was up to about 1 eV too narrow in ionic ones."}, "notes": ["The change that spin–orbit coupling makes to the gap is from HSE06 made self-consistent with it.", "In our tests on 16 gaps under 4 eV, HSE06 with the coupling was 0.2 eV narrower than measured on average, and it can be 1 eV narrower in an ionic crystal."], "values": {"band_gap_eV": 3.96, "gap_type": "direct", "valence_top_at": "Γ", "conduction_bottom_at": "Γ", "least_direct_gap_eV": 3.96, "band_gap_with_spin_orbit_eV": 3.77, "least_direct_gap_with_spin_orbit_eV": 3.77}, "structure": {"cell": {"a": 5.723, "c": 13.462}, "sites": [["Na", "3a", 0, 0, 0], ["Li", "3b", 0, 0, 0.5], ["Hg", "6c", 0, 0, 0.2681], ["F", "18f", 0.0318, 0.3021, 0.5845]], "relaxed_in": "r²SCAN", "starting_structure": "a calculated one from the Alexandria database"}, "ground_state": {"method": "r²SCAN", "program": "dft", "energy_above_hull_meV_per_atom": 35, "band_gap_eV": 2.61, "band_gap_with_spin_orbit_eV": 2.41, "magnetic_order": "none"}, "run_times": {"this_property": ["HSE06 single point, 2 runs (10 atoms): 6 s (3×3×3 k-mesh) and 11 s (4×4×4 k-mesh) on 16 vCPUs (Intel Xeon).", "HSE06+SOC single point (10 atoms, 3×3×3 k-mesh): 25 s on 16 vCPUs (Intel Xeon).", "Together these used 11 vCPU-minutes."]}}